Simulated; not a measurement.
{"formula": "Ti3Te4", "space_group": "P6_3/m", "property": "magnetic moments under pressure", "method": {"name": "r²SCAN+rVV10, from cells of slightly less and more volume with the shape and atoms relaxed, at 0 K", "program": "dft", "known_error": "In our tests of r²SCAN on three strongly magnetic metals, the net moment's fall with pressure was within 12% of the measured one in two of them, but three times too small in YFe₂, and in 29 crystals whose d ln m/d ln V was 1 or more, another meta-GGA found no magnetic order in half, and typically differed by a factor of two in the rest."}, "notes": ["The values leave out spin–orbit coupling."], "caution": "The crystal's structure or ground state is in some doubt; see the notes after the results.", "structure": {"cell": {"a": 10.523, "c": 3.869}, "sites": [["Ti", "6h", 0.4909, 0.1227, 0.25], ["Te", "2c", "1/3", "2/3", 0.25], ["Te", "6h", 0.3419, 0.2915, 0.25]], "relaxed_in": "r²SCAN+rVV10", "starting_structure": "a guess, made by putting other elements into another crystal's structure, and relaxing or resizing it with learned potentials"}, "values": {"log_moment_slope_with_log_volume": 3.22, "hydrostatic_bulk_modulus_GPa": 42.1}, "ground_state": {"method": "r²SCAN+rVV10", "program": "dft", "energy_above_hull_meV_per_atom": 12, "magnetic_order": "ferrimagnetic", "kind_of_order_is_decided_in_this_method": false}, "notes_on_the_results": {"notes": ["With 2% less and more volume (steps of 0.02 in ln V), and the shape and atoms relaxed, in the same magnetic order, the pressure changes by +0.91 and −0.77 GPa, which is a bulk modulus of 42.1 GPa. Each 1% of volume changes a by 0.36% and c by 0.28%.", "The integral of the spin density's size, which is 0.43 μB per atom, changes by −5.00% when squeezed and by +7.89% when stretched, so d ln m/d ln V is 3.22. The net moment changes by −0.071 and +0.138 μB per formula unit.", "The remaining notes are on the crystal's structure and ground state.", "The crystal lies 12 meV per atom above another structure of this formula, one from the Materials Project in space group C2/m.", "The magnetic order is undecided, since the lowest states are too close to rank with confidence. Only some starts reach its moments, and DFT often gives such a metal moments that the real one lacks, so this one's may not be real.", "In its magnetic order, a distortion strains the crystal by up to 0.5% and shifts atoms by up to 0.02 Å, which is averaged out in the structure that is given."]}, "run_times": {"this_property": ["r²SCAN+rVV10 relaxation in a fixed cell, 7 runs (14 atoms, 240 k-points, spin-polarised): from 1.7 min (3 steps) to 2.3 min (4 steps) on 16 vCPUs (Intel Xeon), summing to 13 min."]}}